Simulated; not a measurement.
{"formula": "AgZn2GaSe4", "space_group": "I-42m", "property": "self-trapping of a carrier as a small polaron", "of": {"carrier": "hole"}, "method": {"name": "r²SCAN supercell at one k-point, searched from several distortions in PBEsol, with the carrier's self-interaction avoided by taking its energy from an orbital of the distorted, neutral cell and its forces from a run with a twentieth of it", "program": "VASP 6.6.1, with our DFT code for the permittivities", "known_error": "In 34 cases in oxides and halides, of which only three were free holes, it agreed with measurement on whether a carrier traps itself."}, "notes": ["A starting distortion around a single atom was calculated for Se and Ag, and for no other element.", "The remaining notes are on the crystal's structure and ground state.", "r²SCAN puts Cu's and Ag's filled d levels too high, so such a compound's gap is typically 0.6 to 1.1 eV too narrow, and can close."], "caution": "The crystal's structure or ground state is in some doubt; see the notes after the results.", "values": {"trapping_energy_eV": 0.0}, "structure": {"cell": {"a": 5.823, "c": 11.212}, "sites": [["Ag", "2a", 0, 0, 0], ["Zn", "4d", 0, 0.5, 0.25], ["Ga", "2b", 0, 0, 0.5], ["Se", "8i", 0.2346, 0.2346, 0.3707]], "relaxed_in": "r²SCAN", "starting_structure": "a calculated one from the Materials Project"}, "ground_state": {"method": "r²SCAN", "program": "our DFT code", "energy_above_hull_meV_per_atom": 9, "magnetic_order": "none"}, "notes_on_the_results": {"notes": ["The supercell has 48 atoms, and its images lie 10.8 Å apart. In that cell, at one mean-value k-point, away from Γ, VASP relaxed four starting distortions with PBEsol, in which none bound the hole, and then the likeliest of them with r²SCAN. In r²SCAN, at that k-point, the undistorted cell's highest filled orbital is 63% on Se, 26% on Ag and 7% on Zn, counting only what lies within spheres about the atoms.", "No self-trapped hole was found. From the likeliest starting structure it spread too far to count as localised in both functionals, even when the forces that it exerts on the atoms were artificially increased. So the trapping energy is given as 0. A large polaron, wider than the cell, isn't ruled out.", "The remaining notes are on the crystal's structure and ground state.", "Learned potentials relaxed some other structures of this formula and put them higher, and DFT didn't calculate them, so one may still be lower."]}, "run_times": {"this_property": ["Our DFT code, r²SCAN single point (8 atoms, 75 k-points): 5 s on 4 vCPUs (Intel Xeon 6975P-C).", "Our DFT code, r²SCAN DFPT Γ-point phonons, permittivity and Born charges with their ground state (8 atoms, 147 k-points, 8×8×8 k-mesh for the density and further k-points of its own for the field's response): 74 s on 16 vCPUs (AMD EPYC).", "pydefect, finite-size charge corrections, 2 runs: 2 s each on 4 vCPUs (Intel Xeon)."]}}